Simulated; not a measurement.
{"film": "amorphous In–Ga–Zn oxide (In:Ga:Zn = 2:1:1)", "defect": "an oxygen vacancy", "method": "Plane-wave PAW DFT in VASP 6.6.1, with the potentials In_d, Ga_d_GW, Zn, O and H, at 450 eV, in a periodic amorphous cell of about 72 metal atoms, made self-consistent at the one k-point (¼, ¼, ¼). Each run begins with a rough one in PBEsol, which in a charged cell gives a BRMIX warning, as it starts from neutral atoms. Every run is a single point at a structure that r²SCAN relaxed in our DFT code, in a cell that a learned potential had quenched. A defect's structure is a minimum from a search about one site. It needn't be the lowest there, nor its charge the stable one. The cell has one defect for about 100 O, and a uniform background cancels any charge. Its O are matched to the perfect film's by the least movement, which also names any vacant site, and a distance from the defect is from the nearest of that site and its H. The O K edge is the absorption of X-rays by one O's 1s electron, in the dipole approximation, as the mean of three polarisations. The cell is made self-consistent, without spin, with a whole 1s electron or half of one taken from that O and from the cell, in the meta-GGA r²SCAN or LAK. With that density held, the empty levels are found at four special k-points. A line's energy is its level, plus the cost in total energy of the whole hole in the same functional, plus one constant for each method, which puts crystalline ZnO's highest peak at 537.6 eV, the median of seven published spectra, which span 1.1 eV. Lines are Gaussians, 1 eV wide at half height, and there are no vibrations or excitations of a second electron. Everything is for 528 to 548 eV. The edge is where the cross-section first reaches 0.25 Mb, the mean energy is weighted by it, and a peak is a maximum that stands out by 3% of the highest. An initial-state shift is the depth of r²SCAN's 1s level with no hole, less the mean in the perfect cell. For that, the levels of the half of the atoms that lie furthest from the defect are aligned with the perfect cell's. The O is the hydroxyl's, or at a vacancy the one within 4 Å whose level the vacancy changes most, up or down. It's compared with the O at the same site of the perfect film. A film's spectrum would be the mean over all its O. The initial-state shifts aren't corrected for the charged defect's periodic images or background. In, Ga and Zn count as bonded to O within 2.65, 2.35 and 2.5 Å, and to H within 2.45, 2.2 and 2.25, and H to O within 1.3.", "film's_making": "The film is modelled by 8 cubic, periodic and stoichiometric cells of 171 atoms, with no surface and no hydrogen of their own. A learned potential cooled each from a melt, at 10 K/ps from 1,900 to 700 K, at no pressure. r²SCAN relaxed the cells to zero pressure, though a cube keeps a shear stress of about 1 GPa, and aged them: it put a vacancy (neutral, and +2) or a proton at each O, or a hydride beside each metal atom, relaxed, undid that and relaxed again, and kept any form that was over 0.04 eV lower with no O–O or metal–metal bond. A wider search can still find lower ones. A sputtered or ALD film isn't made so, and its structure may differ.", "known_errors": "At three sites in r²SCAN with a whole hole, a 3×3×3 mesh in place of the four k-points changed the cross-section by 1% on average, and moved the edge and peaks by at most 0.1 eV, though a faint peak can come or go. No larger cell was tried, and no second code has repeated a spectrum.", "lab_check": "Six measured peaks of crystalline β-Ga₂O₃, In₂O₃ and Mg(OH)₂ were compared with our nearest ones. On the scale that we had fixed beforehand, from the highest peaks of ZnO and MgO, r²SCAN's with a whole hole were 1.0 eV off on average, or 30% of the peaks' spacing, which misses our bar of 15%. That matched different peaks of MgO, so after seeing the spectra we set the scale here on ZnO alone. On it the miss is 0.5 eV (15%) with a whole hole in either functional, which is no fresh test. Half a hole does as well on the oxides, but gives no separate first peak in the hydroxide. The heights weren't checked, and we found no measured spectrum of a film like these or of a defect.", "series": "O K edges: oxygen vacancies in amorphous In–Ga–Zn oxide (In:Ga:Zn = 2:1:1)", "cell": {"name": "cell 1, site 74", "atoms_with_no_defect": "In36 Ga18 Zn18 O99", "side_Å": 13.07, "film's_density_g/cm³": 6.1}, "charge": "+2", "metals_about_the_vacant_site_in_the_perfect_film": "In2Zn2", "atoms_within_4_Å_of_the_defect_or_described_below,_by_their_numbers_in_this_cell,_xyz_in_Å": "the vacant site: 0.00 0.00 0.00; Zn 69: -0.50 -1.72 0.20; Zn 58: -0.34 0.67 1.98; O 116: 1.14 -1.63 -0.80; In 14: 1.22 0.13 -1.93; O 142: 1.52 1.05 1.43; O 89: -1.57 -0.90 1.55; O 83: -1.70 -1.23 -1.42; O 109: -0.26 1.64 -2.01; In 4: -2.14 0.87 -1.40; O 77: -2.51 1.49 0.54; O 74: 2.40 1.73 -1.14; Ga 38: 1.99 2.57 0.48; O 148: 0.12 -0.59 3.48; Ga 53: 3.11 0.13 1.69; O 117: 2.78 -1.63 1.85; O 123: -1.04 2.33 2.75; O 158: 0.58 -0.96 -3.63; O 166: -0.38 -3.76 0.58; O 168: 0.77 3.89 0.30", "about_this_form": ["The film doesn't go back once this defect is undone, so its changes include a lasting rearrangement."], "O": "atom 148", "is": "the most changed O within 4 Å", "neighbours_(and_how_many_O_each_metal_has)": "Ga at 1.82 Å (4 O), Zn at 1.88 Å (4 O), Zn at 2.01 Å (4 O), Ga at 2.22 Å (5 O)", "from_the_defect_Å": 3.53, "in_the_perfect_film": "Ga at 1.88 Å (4 O), Zn at 1.94 Å (4 O), Zn at 2.03 Å (4 O), Ga at 2.23 Å (5 O)", "moved_from_there_Å": 0.41, "initial-state_shift_in_r²SCAN_eV": 0.07, "of_which_the_change_from_the_perfect_film_eV": -0.39, "absorption_in_the_perfect_film": {"cross-section_in_Mb_at_every_0.5_eV_from_528_eV": {"r²SCAN, whole hole": "0.00 0.00 0.00 0.00 0.00 0.00 0.01 0.03 0.10 0.23 0.39 0.59 0.90 1.24 1.27 1.08 0.94 0.95 1.10 1.11 0.95 0.82 0.68 0.53 0.44 0.41 0.39 0.41 0.40 0.32 0.29 0.31 0.32 0.31 0.27 0.24 0.24 0.25 0.27 0.30 0.33", "r²SCAN, half a hole": "0.00 0.00 0.00 0.00 0.00 0.01 0.03 0.06 0.12 0.19 0.31 0.48 0.75 1.09 1.25 1.13 0.97 1.01 1.23 1.35 1.32 1.19 0.98 0.79 0.67 0.59 0.59 0.59 0.48 0.39 0.39 0.40 0.39 0.35 0.31 0.29 0.28 0.29 0.31 0.34 0.36", "LAK, whole hole": "0.00 0.00 0.00 0.00 0.00 0.00 0.01 0.04 0.12 0.25 0.41 0.62 0.95 1.24 1.20 0.99 0.88 0.96 1.10 1.04 0.87 0.76 0.64 0.51 0.43 0.40 0.38 0.40 0.38 0.30 0.28 0.30 0.31 0.30 0.27 0.25 0.24 0.25 0.27 0.30 0.34"}, "peaks_in_eV_(and_Mb)": {"r²SCAN, whole hole": "534.8 (1.31), 537.3 (1.13)", "r²SCAN, half a hole": "535.0 (1.25), 537.6 (1.36)", "LAK, whole hole": "534.7 (1.27), 537.1 (1.10)"}, "edge_eV": {"r²SCAN, whole hole": 532.56, "r²SCAN, half a hole": 532.79, "LAK, whole hole": 532.48}, "mean_energy_eV": {"r²SCAN, whole hole": 538.28, "r²SCAN, half a hole": 538.66, "LAK, whole hole": 538.25}}, "absorption_with_the_defect": {"cross-section_in_Mb_at_every_0.5_eV_from_528_eV": {"r²SCAN, whole hole": "0.00 0.00 0.00 0.00 0.00 0.00 0.01 0.04 0.09 0.17 0.31 0.54 0.81 0.99 1.01 1.02 1.02 0.92 0.94 0.97 0.88 0.83 0.75 0.68 0.66 0.60 0.54 0.48 0.44 0.41 0.39 0.37 0.37 0.40 0.38 0.33 0.30 0.31 0.32 0.33 0.35", "r²SCAN, half a hole": "0.00 0.00 0.00 0.00 0.00 0.01 0.03 0.07 0.10 0.16 0.27 0.46 0.66 0.80 0.90 1.02 0.96 0.93 1.09 1.15 1.11 1.05 0.98 0.95 0.85 0.77 0.74 0.69 0.62 0.57 0.49 0.46 0.50 0.50 0.45 0.40 0.38 0.36 0.36 0.39 0.41", "LAK, whole hole": "0.00 0.00 0.00 0.00 0.00 0.00 0.01 0.04 0.11 0.20 0.35 0.59 0.82 0.95 0.95 0.97 0.98 0.92 0.93 0.91 0.82 0.77 0.71 0.66 0.65 0.59 0.52 0.45 0.41 0.39 0.38 0.36 0.38 0.40 0.37 0.32 0.30 0.31 0.32 0.33 0.34"}, "peaks_in_eV_(and_Mb)": {"r²SCAN, whole hole": "535.7 (1.03), 537.3 (0.98), 544.5 (0.40)", "r²SCAN, half a hole": "535.6 (1.02), 537.4 (1.15), 544.3 (0.51)", "LAK, whole hole": "535.8 (0.98), 544.5 (0.40)"}, "edge_eV": {"r²SCAN, whole hole": 532.82, "r²SCAN, half a hole": 532.92, "LAK, whole hole": 532.7}, "mean_energy_eV": {"r²SCAN, whole hole": 538.85, "r²SCAN, half a hole": 539.28, "LAK, whole hole": 538.81}}, "change_from_the_perfect_film_eV": {"edge": {"r²SCAN, whole hole": 0.26, "r²SCAN, half a hole": 0.13, "LAK, whole hole": 0.22}, "mean energy": {"r²SCAN, whole hole": 0.57, "r²SCAN, half a hole": 0.62, "LAK, whole hole": 0.56}}, "run_times": ["r²SCAN ground state, with core levels and field gradients, in VASP, 2 runs (170 to 171 atoms): 657 to 774 s each on 16 vCPUs (AMD EPYC).", "r²SCAN single point with a core hole, and its absorption at that density, in VASP, 2 runs (170 to 171 atoms): 1,868 to 2,759 s each on 16 vCPUs (AMD EPYC, Intel Xeon).", "r²SCAN single point with half a core hole, and its absorption at that density, in VASP, 2 runs (170 to 171 atoms): 2,431 to 2,614 s each on 16 vCPUs (AMD EPYC).", "LAK single point with a core hole, and its absorption at that density, in VASP, 2 runs (170 to 171 atoms): 2,199 to 2,282 s each on 16 vCPUs (AMD EPYC, Intel Xeon).", "LAK ground state, with core levels and field gradients, in VASP, 2 runs (170 to 171 atoms): 1,118 to 1,124 s each on 16 vCPUs (AMD EPYC, Intel Xeon)."]}